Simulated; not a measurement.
{"material": "amorphous SiO₂", "defect": "Gd in place of Si", "method": "These results are calculated by density functional theory, in the hybrid HSE06 unless a key names another functional. The film is modelled by 6 periodic cells, with no surface, which were chosen from 12 for a low energy, a wide gap and few dangling bonds. First the learned potential PET-MAD-S 1.6 quenched them from the melt at about 80 K/ps, with springs to keep hot anions from pairing. r²SCAN then aged each by keeping whichever of over 100 local disturbances lowered it, and r²SCAN+rVV10 relaxed it to zero stress. Plain r²SCAN then relaxed its atoms once more. Each site is a random Si atom of a cell. The film only relaxes about the defect, and isn't melted or annealed with it, so an impurity that was there during growth may be bonded otherwise. Our plane-wave PAW DFT code relaxed each charge at fixed volume and spin, first in r²SCAN (500 eV) from distorted starts and from the neighbouring charges' structures, and then in HSE06 (450 eV) from the best of those, at the k-point (¼, ¼, ¼), with Γ too for the band edges. Spin–orbit coupling and zero-point motion are left out. Charged cells have Kumagai and Oba's correction, and vertical levels that of Gake et al., both in our own code, with the film's dielectric constants from perturbation theory in r²SCAN, at Γ in one to three of its cells.", "known_error": "In our tests, mostly on vacancies, H and main-group guests in oxides and nitrides, a site's thermodynamic level in HSE06 moved by 0.05 eV in VASP at the same structures (root mean square), by 0.2 in a cell four times as large, and by 0.2 with 60% more starts, which moved a mean of six sites by 0.1. Most hardly moved, and a few by 1 eV or more. Those starts moved HSE06's vertical levels by 0.4 eV, and formation energies in both HSE06 and r²SCAN by 0.2, apart from two sites in Si₃N₄. Where we compared them, HSE06's gaps of such cells lay from about 1.5 eV under measured ones (SiO₂ and AlN) to about 1 over (Nb₂O₅), so whether a level near an edge is in a real film's gap isn't settled.", "check_against_measurements": "In HSE06, eleven vertical levels in amorphous oxides were 0.9 eV from measured absorption, photoemission and detrapping energies (root mean square), which misses our bar of 0.6, though an absorption also has the attraction that these leave out. The error in a change was 1.2 eV, against 2.1 for predicting none. HSE06's thermodynamic levels in two silicate glasses failed against redox potentials in melts: under 80% of pairs were in order, and changes were worse than predicting none. A melt compensates each charge and these cells don't, and the errors follow the defect's charge, by about 1 eV for each unit.", "warnings": ["Where a relaxed state has an unpaired hole on the film's anions, its spin was only tried parallel to the 4f shell's.", "Some of these results are doubtful; see the notes after them."], "definitions": "A level is the Fermi level at which two relaxed charges are equal in energy, whatever barrier lies between them. A vertical level keeps the atoms of its first charge, and has no attraction between electron and hole. Each method's edges are its own highest filled and lowest empty levels of the same cell with nothing added. They can be tail states, and they and the film's own traps can lie on the miscoordinated atoms that a fast quench leaves. U is the level at which a charge gains an electron less that at which it loses one. It is given only at sites where every carrier is on or beside the defect, and the spin on the Gd changes in both steps with no bond between anions made or broken, so its mean needn't be the difference of the mean levels. A carrier counts as spread if under about half of it lies in a sphere of 15 atoms' volume. So small a cell can't hold a shallow, hydrogen-like state. A state with no unpaired electron is spin-restricted. Each method has its own state of each charge, which is the lowest that it found, except that one with a spread carrier has to be 0.7 eV lower to count, and one with a carrier trapped elsewhere 0.5 eV. Charges that weren't tried can be lower, as the film itself can trap further carriers. A bond is any contact within 0.45 Å of the covalent radii's sum that no third atom bridges at over 80°. Formation energies have the Fermi level at the method's own valence edge, and exchange atoms with hcp Gd and Si. They leave out what the glass itself gained, where undoing the defect shows a gain. If the Gd held all the change, its formal valence would be the charge plus 4. An atom's spin or share is that in its Voronoi cell.", "charges_tried": ["0", "−1"], "site": "1 of 6", "place_angstrom": [1.19, 5.85, 2.94], "bonds_of_the_Si_that_was_there_in_r2scan": "O at 1.61, O at 1.62, O at 1.62, O at 1.62 Å", "the_host_cells_atoms_by_number_of_bonds_in_r2scan": {"O": {"2": 72}, "Si": {"4": 36}}, "structure_before_relaxing_made_from_the_r2scan_host": {"lattice_angstrom": [[11.376, -0.183, 0.083], [-0.183, 11.779, 0.377], [0.083, 0.377, 11.96]], "positions_angstrom": {"O1": [1.97, 9.82, 11.91], "O2": [2.3, 9.64, 4.19], "O3": [10.48, 2.21, 10.49], "O4": [1.3, 4.61, 3.98], "O5": [5.87, 3.27, 6.01], "O6": [4.55, 8.43, 3.78], "O7": [4.61, 11.02, 4.01], "O8": [11.03, 9.3, 10.87], "O9": [1.16, 7.24, 3.78], "O10": [1.61, 10.75, 9.49], "O11": [3.93, 6.27, 11.7], "O12": [4.97, 10.13, 6.44], "O13": [10.45, 5.49, 7.13], "O14": [9.49, 6.19, 12.12], "O15": [6.29, 6.56, 4.25], "O16": [8.74, 8.62, 4.32], "O17": [3.85, 6.69, 9.14], "O18": [0.23, 9.35, 2.57], "O19": [5.28, 1.68, 1.22], "O20": [6.49, 10.69, 10.13], "O21": [9.2, 9.83, 6.56], "O22": [8.81, 4.47, 2.39], "O23": [4.32, 10.02, 8.95], "O24": [0.41, 2.1, 4.07], "O25": [6.4, 5.69, 6.76], "O26": [2.71, 11.08, 7.15], "O27": [5.01, 6.68, 1.91], "O28": [6.47, 3.86, 8.61], "O29": [10.86, 10.85, 0.69], "O30": [0.01, 9.15, 5.22], "O31": [6.12, 5.9, 10.27], "O32": [1.33, 6.48, 8.06], "O33": [1.57, 1.25, 7.79], "O34": [4.58, 4.18, 1.63], "O35": [8.68, 10.7, 11.4], "O36": [2.53, 0.57, 12.23], "O37": [7.26, 2.81, 3.79], "O38": [0.4, 1.68, 1.44], "O39": [8.39, 0.94, 9.36], "O40": [8.34, 3.88, 6.79], "O41": [9.13, 7.06, 2.36], "O42": [0.98, 3.34, 6.29], "O43": [11.14, 4.56, 11.08], "O44": [3.51, 9.99, 1.9], "O45": [5.22, 8.38, 10.73], "O46": [10.27, 3.97, 5.01], "O47": [10.62, 11.44, 3.35], "O48": [2.98, 8.46, 7.41], "O49": [6.85, 8.41, 2.46], "O50": [8.49, 4.7, 10.19], "O51": [8.59, 6.02, 5.35], "O52": [1.84, 8.19, 9.87], "O53": [10.85, 8.11, 7.69], "O54": [10.34, 6.46, 9.56], "O55": [6.0, 0.86, 5.24], "O56": [10.48, 1.89, 7.87], "O57": [2.49, 5.82, 1.98], "O58": [6.36, 3.37, 11.1], "O59": [7.77, 2.43, 1.17], "O60": [2.82, 2.29, 1.79], "O61": [9.56, 1.97, 2.91], "O62": [0.11, 10.85, 7.28], "O63": [9.08, 9.69, 2.03], "O64": [10.58, 11.65, 9.97], "O65": [0.95, 3.55, 8.92], "O66": [7.04, 0.82, 11.59], "O67": [11.23, 5.51, 2.11], "O68": [4.67, 2.54, 3.69], "O69": [4.29, 10.86, 11.42], "O70": [7.08, 10.49, 5.05], "O71": [1.66, 2.88, 11.32], "O72": [7.17, 8.11, 6.27], "Si73": [8.43, 8.43, 2.76], "Si74": [10.99, 1.27, 2.9], "Si75": [2.52, 7.44, 8.6], "Si76": [9.83, 5.47, 10.72], "Si77": [10.29, 10.69, 11.25], "Si78": [1.83, 1.63, 0.7], "Si79": [5.08, 9.95, 10.34], "Si80": [6.75, 4.14, 7.05], "Si81": [5.96, 2.37, 4.67], "Si82": [9.43, 4.84, 6.08], "Si83": [3.73, 9.78, 3.46], "Si84": [5.6, 11.08, 5.29], "Si85": [8.33, 2.94, 2.59], "Si86": [7.11, 6.62, 5.65], "Si87": [11.09, 6.58, 8.14], "Si88": [2.96, 10.51, 0.49], "Si89": [1.41, 11.43, 8.04], "Si90": [4.35, 2.66, 2.11], "Si91": [10.75, 9.39, 6.72], "Si92": [0.4, 3.38, 10.44], "Si93": [3.75, 9.9, 7.46], "Si94": [4.8, 6.82, 10.46], "Si95": [0.4, 3.55, 4.8], "Si96": [1.25, 9.54, 10.5], "Si97": [0.92, 8.83, 3.95], "Si98": [9.98, 1.26, 9.28], "Si99": [6.57, 1.88, 0.26], "Si100": [9.66, 5.68, 1.75], "Si101": [0.66, 2.57, 7.66], "Si102": [8.03, 9.31, 5.59], "Si103": [5.67, 7.51, 3.1], "Si104": [7.53, 11.69, 10.82], "Si105": [10.56, 10.31, 2.19], "Si106": [3.94, 5.63, 1.33], "Si107": [6.88, 4.48, 10.05], "Gd108": [1.19, 5.85, 2.94]}}, "gap_in_hse06_ev": 7.56, "gap_in_r2scan_ev": 6.42, "levels": [{"charges": "0/−1", "above_valence_edge_in_hse06_ev": 1.59, "below_conduction_edge_in_hse06_ev": 5.97, "above_valence_edge_in_r2scan_ev": 0.98, "notes_on_hse06": ["Here the spin changes on the atoms beside the Gd, and hardly on the Gd itself."]}], "vertical_levels": [{"from_charge": "0", "to_charge": "−1", "above_valence_edge_in_hse06_ev": 3.14, "below_conduction_edge_in_hse06_ev": 4.43}, {"from_charge": "−1", "to_charge": "0", "above_valence_edge_in_hse06_ev": 0.77, "below_conduction_edge_in_hse06_ev": 6.8}], "states_in_hse06": [{"charge": "0", "unpaired_electrons": 8, "carriers": "on or beside the defect", "lowest_of_the_charges_tried_at_fermi_levels": "below 1.59 eV", "formation_energy_in_r2scan_ev": 2.15, "bonds_of_the_added_Gd": "O at 2.06, O at 2.11, O at 2.12, O at 2.37 Å", "atoms_with_most_spin": [{"atom": "Gd108", "spin": 6.98}, {"atom": "O67", "spin": 0.89, "from_the_added_atom_angstrom": 2.4, "bonds": "Si at 1.68, Gd at 2.37 Å"}], "other_minima": [{"uncorrected_energy_over_this_in_hse06_ev": 0.07, "unpaired_electrons": 8}], "unpaired_electrons_tried_in_either_method": [8], "starts": {"HSE06": 3, "r²SCAN": 9}, "largest_force_ev_per_angstrom": 0.022, "relaxed_positions_of_atoms_that_moved_over_0.15_angstrom": {"O2": [2.39, 9.9, 4.29], "O3": [10.14, 2.36, 10.56], "O4": [1.54, 3.98, 4.07], "O5": [6.03, 3.24, 5.81], "O6": [4.32, 8.3, 3.6], "O7": [4.83, 10.88, 3.94], "O9": [0.94, 7.65, 4.23], "O10": [1.66, 10.82, 9.67], "O11": [4.19, 6.13, 11.64], "O12": [4.82, 10.09, 6.4], "O13": [10.34, 5.66, 7.15], "O14": [9.1, 6.3, 11.96], "O18": [0.26, 9.75, 2.78], "O20": [6.49, 10.56, 10.03], "O21": [9.14, 9.85, 6.76], "O22": [8.31, 4.42, 2.2], "O24": [-0.01, 1.86, 4.53], "O26": [2.56, 11.06, 7.23], "O27": [5.41, 6.7, 1.77], "O28": [6.55, 3.67, 8.46], "O29": [10.75, 10.99, 0.8], "O30": [0.05, 9.87, 5.37], "O31": [6.13, 5.83, 9.95], "O33": [1.65, 1.33, 7.99], "O34": [4.9, 4.21, 1.65], "O37": [7.42, 2.42, 3.69], "O38": [0.81, 1.23, 2.06], "O39": [8.36, 0.81, 9.25], "O40": [8.46, 3.85, 6.67], "O41": [8.73, 6.98, 2.38], "O42": [0.91, 3.38, 6.54], "O43": [10.94, 4.69, 11.14], "O45": [5.25, 8.3, 10.6], "O46": [10.5, 4.2, 4.98], "O47": [10.0, 11.59, 3.37], "O49": [6.77, 8.66, 2.75], "O50": [8.49, 4.75, 9.94], "O53": [10.98, 8.22, 7.62], "O54": [10.28, 6.64, 9.56], "O57": [2.88, 5.96, 1.94], "O58": [6.51, 3.38, 11.03], "O59": [7.9, 2.1, 1.07], "O60": [2.95, 2.47, 1.59], "O61": [9.9, 2.4, 2.64], "O62": [-0.04, 11.02, 7.68], "O63": [9.13, 9.53, 1.99], "O64": [10.62, 11.81, 10.19], "O65": [0.87, 3.51, 9.21], "O66": [6.93, 0.74, 11.41], "O67": [10.69, 5.27, 1.86], "O68": [4.79, 2.44, 3.56], "O70": [7.11, 10.46, 5.24], "O71": [1.14, 2.84, 11.73], "Si74": [10.92, 1.24, 3.12], "Si76": [9.69, 5.59, 10.61], "Si78": [1.84, 1.57, 0.87], "Si80": [6.86, 4.04, 6.93], "Si81": [6.05, 2.23, 4.56], "Si85": [8.36, 2.8, 2.44], "Si89": [1.38, 11.51, 8.24], "Si90": [4.48, 2.7, 2.0], "Si91": [10.74, 9.63, 6.89], "Si92": [0.12, 3.42, 10.65], "Si94": [4.85, 6.75, 10.32], "Si95": [0.44, 3.36, 5.0], "Si97": [0.91, 9.23, 4.19], "Si99": [6.62, 1.8, 0.13], "Si100": [9.08, 5.67, 1.58], "Si101": [0.66, 2.58, 7.9], "Si105": [10.42, 10.44, 2.3], "Si106": [4.27, 5.65, 1.27], "Si107": [6.9, 4.41, 9.86], "Gd108": [1.21, 5.85, 3.14]}}, {"charge": "−1", "unpaired_electrons": 7, "carriers": "on or beside the defect", "lowest_of_the_charges_tried_at_fermi_levels": "above 1.59 eV", "formation_energy_in_r2scan_ev": 3.13, "correction_included_in_hse06_ev": 0.21, "bonds_of_the_added_Gd": "O at 2.10, O at 2.13, O at 2.16, O at 2.16 Å", "atoms_with_most_spin": [{"atom": "Gd108", "spin": 6.98}], "unpaired_electrons_tried_in_either_method": [7], "starts": {"HSE06": 1, "r²SCAN": 9}, "largest_force_ev_per_angstrom": 0.021, "relaxed_positions_of_atoms_that_moved_over_0.15_angstrom": {"O2": [2.38, 9.91, 4.28], "O3": [10.14, 2.34, 10.55], "O4": [1.48, 3.97, 4.03], "O5": [6.01, 3.23, 5.83], "O6": [4.32, 8.31, 3.62], "O7": [4.82, 10.89, 3.93], "O9": [0.95, 7.64, 4.28], "O10": [1.66, 10.8, 9.67], "O11": [4.19, 6.13, 11.64], "O12": [4.82, 10.11, 6.39], "O13": [10.34, 5.63, 7.17], "O14": [9.05, 6.27, 11.95], "O18": [0.27, 9.72, 2.78], "O19": [5.34, 1.69, 1.07], "O20": [6.49, 10.56, 10.04], "O21": [9.14, 9.82, 6.74], "O22": [8.36, 4.42, 2.13], "O24": [0.0, 1.81, 4.55], "O26": [2.54, 11.04, 7.22], "O27": [5.4, 6.73, 1.76], "O28": [6.49, 3.68, 8.49], "O29": [10.76, 10.97, 0.81], "O30": [0.05, 9.89, 5.37], "O31": [6.14, 5.84, 9.97], "O33": [1.65, 1.3, 7.99], "O34": [4.9, 4.22, 1.65], "O37": [7.44, 2.47, 3.7], "O38": [0.82, 1.21, 2.06], "O39": [8.37, 0.8, 9.25], "O41": [8.6, 6.95, 2.34], "O42": [0.94, 3.34, 6.53], "O43": [10.94, 4.69, 11.1], "O45": [5.24, 8.31, 10.59], "O46": [10.44, 4.1, 5.05], "O47": [10.01, 11.56, 3.37], "O49": [6.75, 8.7, 2.78], "O50": [8.51, 4.75, 9.89], "O53": [10.98, 8.19, 7.6], "O54": [10.28, 6.65, 9.56], "O57": [2.88, 5.97, 1.96], "O58": [6.55, 3.39, 11.05], "O59": [7.91, 2.06, 1.1], "O60": [2.96, 2.47, 1.58], "O61": [9.92, 2.37, 2.65], "O62": [-0.06, 10.99, 7.69], "O63": [9.13, 9.5, 1.98], "O64": [10.63, 11.8, 10.2], "O65": [0.88, 3.48, 9.21], "O66": [6.93, 0.75, 11.4], "O67": [10.78, 5.53, 1.89], "O68": [4.81, 2.44, 3.56], "O70": [7.11, 10.44, 5.23], "O71": [1.14, 2.82, 11.73], "Si74": [10.93, 1.22, 3.13], "Si76": [9.68, 5.6, 10.63], "Si78": [1.84, 1.57, 0.87], "Si81": [6.07, 2.24, 4.55], "Si85": [8.39, 2.84, 2.43], "Si89": [1.37, 11.49, 8.24], "Si90": [4.48, 2.71, 1.99], "Si91": [10.74, 9.61, 6.88], "Si92": [0.12, 3.42, 10.64], "Si94": [4.85, 6.74, 10.33], "Si95": [0.42, 3.33, 4.99], "Si97": [0.91, 9.2, 4.19], "Si99": [6.65, 1.81, 0.15], "Si100": [9.25, 5.68, 1.59], "Si101": [0.67, 2.57, 7.89], "Si105": [10.42, 10.41, 2.3], "Si106": [4.26, 5.67, 1.29], "Si107": [6.92, 4.43, 9.87], "Gd108": [1.11, 5.86, 3.07]}}], "notes_on_the_results": {"warnings": ["HSE06 often shares a hole between two O in silica, as at five of our six sites of Al there, where spin resonance finds it on one."]}}